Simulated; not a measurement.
{"step": "Ti(CH3CH(CH3)O)3(NH2)* → Ti(CH3CH(CH3)O)3* + NH2*", "face": "TiN(100)", "about": "Part of a network of reactions for the thermal atomic layer deposition of TiN on itself. The slab was cut from the crystal at rev-vdW-DF2's lattice (a = 4.230 Å), and is 6.4 Å thick, with its lowest 50% of atoms held and N and Ti outermost. In rev-vdW-DF2 it had the lowest surface energy of 6 endings with the film's own formula, of 6 low-index faces that aren't polar, each in its smallest cell. In rev-vdW-DF2's tests of this slab with Cl, CO and an adatom, a finer k-mesh than the energies' moved an energy of adsorption by up to 0.03 eV (1.4%), a wider cell (where the site was the same) by 0.010 eV (0.5%), and more held layers by 0.12 eV (6.2%), where the percentages are of those energies' mean size. Its low work function can bring the program's warning of density in the vacuum, but 7.5 Å more vacuum moved the energies of NH₃, NH₂ and Br by under 0.001 eV (0.1% of their binding). Vibrations are taken on a rigid slab, so by the reduced mass the stretch of a bond to one of its N, other than H's, can be a quarter or more too low.", "method": "Plane-wave PAW DFT in our DFT code. rev-vdW-DF2 made the structures and vibrations, from starts that learned potentials proposed, and r²SCAN+rVV10, optB88-vdW and RPBE are single points on those structures. optB88-vdW is close kin to rev-vdW-DF2, so their agreement shows little, and RPBE has no dispersion, so it binds large fragments too weakly. A star marks what is adsorbed. Each fragment is alone in its cell on a clean face, where a film that grows is crowded and rough. Energies are electronic, with no zero-point energy unless they say so. The slab is Ti60N60, with its lowest 60 atoms held, in a cell of 1.34 nm² by 25 Å, with a dipole correction. Its k-mesh is 2×2 shifted for structures and 2×2 shifted for energies, which are extrapolated from a Gaussian smearing of 0.2 eV. Each energy had a search for lower electronic states. rev-vdW-DF2's also tested for a magnet, and the other methods have spin only where it found one. Wavenumbers are with the slab held still, so by the reduced mass the stretch of a bond to one of its atoms is too low, by up to about half where that atom is much the lighter. Reactants and products are each at their lowest found, and apart, from runs that aren't among those timed here. Atoms count as bonded within 1.22 times the sum of their covalent radii plus 0.1 Å, and hollows of different stacking aren't told apart.", "search": "The learned potential PET-MAD began 18 scans and 40 guesses with the bonds half made, and refined the lowest, which it also tried at 24 other places. Another learned potential climbed from 32 copies of the lowest tops. DFT tried 3 of the lowest paths, and a lower one may exist. Moves between sites and conformers are taken to be faster than the step. One calculator jumped between all these structures, which is the likely cause of any warning on its trajectory's energy.", "known_errors": ["Against 15 barriers of small molecules on Ru, Rh, Ir and NiAl, derived from measurements (three are those of functionals that match molecular beams, one of them RPBE), the mean absolute error was 0.41 eV (46% of the mean size) in rev-vdW-DF2, 0.50 (55%) in r²SCAN+rVV10, 0.35 (39%) in optB88-vdW and 0.16 (18%) in RPBE. On average rev-vdW-DF2 put the 7 from the gas 0.56 eV (77%) too low, the 5 splittings on the surface 0.29 eV (31%) too low and the 3 recombinations 0.28 eV (22%) too high. In rev-vdW-DF2, 29 differences between them of over 0.2 eV (0.87 on average) were 58% off, and 86% had the right sign. So rev-vdW-DF2 missed our pass mark (0.2 eV and 25%, with differences under 50% off and 85% right in sign). RPBE met it. Trends between faces are barely tested. No measured case had a halogen, a precursor or a large ligand, or was on Mo or a silicide.", "In all 26 whole reactions that were checked against tabulated enthalpies (of metal halides, carbonyls and RuO₄), all four methods put the way from the gaseous precursor to the film too far uphill, by a mean 1.6 to 1.9 eV a molecule (47% to 57% of the mean size). Their spread doesn't show this error, and how it's shared among the steps is unknown.", "A random 162 steps were searched again on PET-MAD alone, about three times as hard and from another seed. In rev-vdW-DF2 its top was over 0.1 eV lower (about 14% of a typical barrier) in 24, and that much higher in 11. Only 10 of the lower ones were converged saddles that lead to the products, and those were at most 0.5 eV lower.", "As a test of the program alone, VASP made r²SCAN+rVV10 single points on the same structures for 1099 steps of smaller fragments without spin. Its barriers differed from our DFT code's by a mean 0.004 eV (0.6% of their mean size), and by at most 0.03."], "outcome": "The top is a saddle that was converged on DFT's forces, with a negative curvature along its mode. DFT relaxations from its two sides gave the structures before and after it. Those could stop at 0.05 eV/Å, so either may be a shelf and no true minimum.", "top_above_the_reactants_eV": {"rev-vdW-DF2": 1.67, "r²SCAN+rVV10": 1.8, "optB88-vdW": 1.67, "RPBE": 1.36, "range": "0.44 eV, 27% of their mean size (0.13 eV without RPBE)"}, "reaction_energy_eV": {"rev-vdW-DF2": 1.58, "r²SCAN+rVV10": 1.81, "optB88-vdW": 1.63, "RPBE": 0.77, "range": "1.04 eV, 72% of their mean size (0.23 eV without RPBE)", "signs": "agree"}, "rates": {"about": "By transition-state theory, at kT/h over the highest in free energy of the top and the two sides, with no tunnelling, diffusion or count of equivalent paths. Where two fragments meet, a constant is per site, and is to be multiplied by both coverages. The adsorbate's atoms vibrate harmonically on a rigid slab, with imaginary modes and those under 50 cm⁻¹ raised to that, which understates the entropy of what is loosely bound.", "°C": [200, 300, 400], "forward": {"rev-vdW-DF2_zero_point_change_to_the_top_eV": -0.06, "rev-vdW-DF2_prefactor_over_the_top_at_300_°C_per_s": "5.9e+13", "log10_rate_constant_per_s": {"rev-vdW-DF2": [-3.5, -0.4, 1.8], "r²SCAN+rVV10": [-4.9, -1.5, 0.8], "optB88-vdW": [-3.5, -0.4, 1.7], "RPBE": [-0.2, 2.3, 4.1], "range": [4.7, 3.8, 3.3], "range_without_RPBE": [1.4, 1.1, 1.0]}}, "backward": {"rev-vdW-DF2_zero_point_change_to_the_top_eV": 0.0, "rev-vdW-DF2_prefactor_over_the_top_at_300_°C_per_s": "1.4e+11", "log10_rate_constant_per_s": {"rev-vdW-DF2": [10.2, 10.4, 10.5], "r²SCAN+rVV10": [11.2, 11.2, 11.2], "optB88-vdW": [10.7, 10.8, 10.8], "RPBE": [4.9, 5.9, 6.7], "range": [6.3, 5.3, 4.5], "range_without_RPBE": [1.0, 0.8, 0.7]}}}, "in_rev-vdW-DF2": {"apart": {"Ti(CH3CH(CH3)O)3(NH2)*": "Ti to 1 N and 4 Ti; O to 1 Ti (×3); N to 1 Ti", "Ti(CH3CH(CH3)O)3*": "Ti to 1 N and 4 Ti; O to 1 Ti (×2)", "NH2*": "N to 1 Ti"}, "along_the_path": {"before": {"eV_against_the_top_on_the_structures_mesh": -1.64, "parting_Ti1–N35_Å": 2.09, "bonded": "Ti to 1 N and 4 Ti; O to 1 Ti (×3); N to 1 Ti"}, "top": {"eV_against_the_top_on_the_structures_mesh": 0.0, "parting_Ti1–N35_Å": 4.23, "bonded": "Ti to 1 N and 4 Ti; O to 1 Ti (×3); N to 1 Ti"}, "after": {"eV_against_the_top_on_the_structures_mesh": -0.16, "parting_Ti1–N35_Å": 5.0, "bonded": "Ti to 1 N and 4 Ti; O to 1 Ti (×3); N to 1 Ti"}}, "at_the_top": {"bonds_to_the_slab_Å": {"Ti1–N(s)": [1.93], "Ti1–Ti(s)": [2.7, 2.93, 2.95, 3.3], "O12–Ti(s)": [2.19], "O23–Ti(s)": [2.13], "O34–Ti(s)": [2.2], "N35–Ti(s)": [2.06]}, "own_bonds_Å": {"C2–C6": 1.52, "C6–C8": 1.53, "Ti1–O12": 1.95, "C6–O12": 1.43, "C13–C17": 1.52, "C17–C19": 1.53, "Ti1–O23": 1.91, "C17–O23": 1.43, "C24–C28": 1.52, "C28–C30": 1.52, "Ti1–O34": 1.94, "C28–O34": 1.42}, "bader_charge_e": -0.84, "bader_charges_e": {"Ti1": 1.77, "C2": 0.01, "C6": 0.52, "C8": 0.01, "O12": -1.18, "C13": 0.02, "C17": 0.52, "C19": 0.01, "O23": -1.15, "C24": 0.01, "C28": 0.53, "C30": 0.02, "O34": -1.19, "N35": -1.21}, "work_function_eV": {"clean": 3.18, "with_it": 2.47}, "d_band_centre_of_the_bonded_atoms_when_clean_eV": 0.79, "largest_move_of_a_slab_atom_Å": 0.24, "wavenumbers_cm-1": "81i 44 56 61 62 67 77 83 97 107 118 130 137 152 156 163 179 199 223 233 239 243 267 274 292 305 322 335 343 348 399 402 416 417 432 433 491 496 511 551 587 590 820 824 827 887 889 897 905 910 912 930 935 956 1086 1097 1107 1109 1112 1117 1143 1146 1148 1295 1297 1304 1306 1313 1323 1326 1333 1337 1345 1351 1354 1414 1421 1424 1428 1430 1433 1438 1440 1442 1451 1455 1466 1467 2830 2831 2840 2894 2915 2928 2928 2931 2932 2977 2978 2996 2997 2997 3001 3001 3005 3007 3008 3010 3020 3369 3480", "structure_Å": "Ti1 0.00 0.00 1.93; C2 1.06 3.92 3.32; H3 0.01 4.06 3.62; H4 1.24 4.43 2.37; H5 1.71 4.38 4.09; C6 1.39 2.43 3.19; H7 2.45 2.32 2.90; C8 1.14 1.69 4.50; H9 1.76 2.11 5.31; H10 0.08 1.79 4.79; H11 1.39 0.62 4.41; O12 0.60 1.85 2.15; C13 3.58 -1.32 3.48; H14 4.00 -1.85 4.35; H15 3.62 -0.24 3.66; H16 4.21 -1.55 2.60; C17 2.15 -1.78 3.21; H18 1.53 -1.56 4.11; C19 2.06 -3.28 2.94; H20 1.05 -3.55 2.58; H21 2.27 -3.85 3.86; H22 2.82 -3.59 2.20; O23 1.61 -1.01 2.13; C24 -2.35 -0.69 4.25; H25 -2.50 0.34 3.86; H26 -3.14 -0.89 4.99; H27 -1.38 -0.73 4.78; C28 -2.37 -1.70 3.11; H29 -3.35 -1.62 2.59; C30 -2.17 -3.13 3.59; H31 -2.97 -3.43 4.28; H32 -2.17 -3.82 2.73; H33 -1.20 -3.22 4.11; O34 -1.37 -1.36 2.16; N35 -2.61 3.32 1.97; H36 -1.74 3.38 2.50; H37 -3.39 3.17 2.62; Ti(s) 0.83 2.02 -0.02; Ti(s) 1.60 -0.99 -0.01; Ti(s) -2.22 1.34 -0.11; Ti(s) -1.42 -1.70 -0.01; N(s) -0.30 0.16 0.04; Ti(s) -2.82 4.12 0.09"}}, "notes": ["Whatever has over nine atoms other than H is in a wider cell than the rest. Each energy is taken against its own cell's clean slab."], "run_times": ["a search for a fragment's poses with the learned potential PET-MAD (157 atoms): 1,625 s on 16 vCPUs (Intel Xeon).", "a search for a step's saddles with the learned potential PET-MAD (157 atoms): 3,180 s on 16 vCPUs (Intel Xeon).", "rev-vdW-DF2 search for a saddle and its ends in our DFT code, with the learned potential PET-MAD choosing the steps, 2 runs (157 atoms): 339 to 4,339 s each on 16 vCPUs (AMD EPYC).", "rev-vdW-DF2 relaxation of a slab in our DFT code (120 atoms): 53 s on 16 vCPUs (AMD EPYC).", "rev-vdW-DF2 single point on a slab in our DFT code, with a search for lower electronic states, 3 runs (120 to 157 atoms): 85 to 949 s each on 16 vCPUs (AMD EPYC, Intel Xeon).", "r²SCAN+rVV10 single point on a slab in our DFT code, with a search for lower electronic states, 2 runs (120 to 157 atoms): 297 to 457 s each on 16 vCPUs (Intel Xeon).", "optB88-vdW single point on a slab in our DFT code, with a search for lower electronic states, 2 runs (120 to 157 atoms): 63 to 183 s each on 16 vCPUs (AMD EPYC, Intel Xeon).", "RPBE single point on a slab in our DFT code, with a search for lower electronic states, 2 runs (120 to 157 atoms): 45 to 72 s each on 16 vCPUs (Intel Xeon).", "searches for saddles and their ends with a learned potential, and not DFT (157 atoms): 28 s on one shared H100.", "rev-vdW-DF2 force constants of an adsorbate by finite differences in our DFT code, 7 runs (157 atoms): 862 to 2,677 s each on 16 vCPUs (AMD EPYC, Intel Xeon)."]}